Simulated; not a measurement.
{"formula": "CsK2IrH6", "space_group": "Fm-3m", "property": "spin–orbit splittings at the band edges", "method": {"name": "r²SCAN with spin–orbit coupling", "program": "dft", "known_error": "In our tests on 11 semiconductors with no atom heavier than tellurium, r²SCAN's split-off energies were typically 5% under the measured ones (in Carrier and Wei, arXiv:cond-mat/0403409), while its gaps are usually too narrow, and its spin splittings have had only one test against measurement (Sakano et al., arXiv:1205.3005)."}, "notes": ["The bands, and so the gap, were made self-consistent with spin–orbit coupling, with no atom moved.", "The crystal has an inversion, which with time reversal keeps every level twofold, so no band's spins are split.", "The remaining notes are on the crystal's structure and ground state.", "The gap in r²SCAN is typically 20 to 30% too narrow, by our tests.", "With spin–orbit coupling a gap in r²SCAN is usually too narrow, so it needn't be nearer the real one than the gap without."], "values": {"r²SCAN_gap_without_the_coupling_eV": 3.91, "r²SCAN_gap_with_the_coupling_eV": 3.55, "valence_top_at": "L", "conduction_bottom_at": "X", "valence_split_off_energy_eV": 0.61, "valence_spin_splitting_meV": 0, "valence_spin_splitting_coefficient_α_eV_Å": 0, "conduction_spin_splitting_meV": 0, "conduction_spin_splitting_coefficient_α_eV_Å": 0}, "structure": {"cell": {"a": 8.717}, "sites": [["Cs", "4a", 0, 0, 0], ["K", "8c", 0.25, 0.25, 0.25], ["Ir", "4b", 0.5, 0.5, 0.5], ["H", "24e", 0.3092, 0, 0]], "relaxed_in": "r²SCAN", "starting_structure": "a calculated one from the Alexandria database"}, "ground_state": {"method": "r²SCAN", "program": "dft", "energy_above_hull_meV_per_atom": 43, "magnetic_order": "none"}, "notes_on_the_results": {"notes": ["Without the coupling, the valence edge at W has three levels within 83 meV. With it, the second pair of levels there lies 597 meV lower than the first, and the third 624 meV lower. That fits one threefold level which the crystal field has split, with a split-off energy of 607 meV, though the levels' orbitals weren't examined. The coupling has the reverse of its sign in p orbitals, so papers often give this energy a minus sign.", "Without the coupling, the conduction edge isn't a threefold level that lies clear of the other bands, so it gets no split-off energy."]}, "run_times": {"this_property": ["r²SCAN+SOC single point with band energies (10 atoms, 4×4×4 k-mesh, with a search for the band edges over many further k-points): 4 s on 16 vCPUs (Intel Xeon)."]}}